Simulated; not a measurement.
{"formula": "Y2ZrGa9", "space_group": "P4/mmm", "property": "relaxed structure and formation energy", "method": {"name": "r²SCAN", "program": "dft", "known_error": "On alloys and other crystals with few anions or none in our tests, it missed measured formation enthalpies by 0.05 eV per atom and volumes by 1.5% on average. Its competing phases and elements may have used any of our builds. Put on one zero, their energies agreed within 0.13 meV per atom in nine of ten, but about one magnetic run in fifty ended in another state."}, "notes": ["A learned potential took the relaxation's first steps, and DFT finished it. No distortion of lower symmetry was looked for, except any that an order of spins or orbitals brings, so the crystal may be unstable against one.", "The hull is built from a list of measured and predicted phases of these elements, in the same method. Most of those were relaxed by a learned potential and then loosely by DFT, which in a few left the potential's cell as it was.", "In our tests the cohesive energies of 22 transition metals missed by 0.4 eV per atom on average, and a compound carries its elements' errors in proportion.", "The states at the Fermi level are averaged over about 0.1 eV.", "A label such as Ga1 counts that element's sites, in the structure's order.", "The formation energy is relative to hcp Y (ferromagnetic in r²SCAN, unlike the real metal; the moments lower that metal by about 40 meV per Y atom), ω-Zr (lower in r²SCAN than its usual form) and α-Ga.", "Our list of phases has no other structure of this formula, so none was compared."], "values": {"formation_energy_eV_per_atom": -0.521, "energy_above_hull_meV_per_atom": 45, "cohesive_energy_eV_per_atom": 3.81, "band_gap_eV": 0.0, "states_at_fermi_level_per_eV_per_atom": 0.33, "unenhanced_sommerfeld_coefficient_mJ_per_K2_per_mol_of_atoms": 0.78, "density_g_per_cm3": 6.74, "volume_Å3_per_atom": 18.4, "magnetic_order": "none", "dimensions_of_bonding": 3, "is_polar": false, "nearest_neighbours_Å": {"Ga–Ga": 2.9, "Zr–Ga": 2.9, "Y–Ga": 2.97}, "neighbours": {"Y": "12 Ga (4 at 2.97, 4 at 2.98 and 4 at 3.01 Å) [cuboctahedron]", "Zr": "12 Ga (8 at 2.90 and 4 at 2.97 Å) [cuboctahedron]", "Ga1": "8 Ga at 2.90 Å and 4 Zr at 2.97 Å [cuboctahedron]", "Ga2": "8 Ga at 2.97 Å and 4 Y at 3.01 Å [cuboctahedron]", "Ga3": "4 Y at 2.97 Å and 8 Ga (4 at 2.97 and 4 at 3.01 Å) [cuboctahedron]", "Ga4": "2 Zr at 2.90 Å, 8 Ga (2 at 2.90, 4 at 2.97 and 2 at 3.01 Å) and 2 Y at 2.98 Å [cuboctahedron]"}, "lowest_mixture_of_other_formulas": [{"formula": "Y3Ga8", "space_group": "C2/m", "share_of_atoms": 0.55, "formation_energy_eV_per_atom": -0.64, "structure_is_by_analogy": true}, {"formula": "ZrGa3", "space_group": "I4/mmm", "share_of_atoms": 0.333, "formation_energy_eV_per_atom": -0.521, "structure_is_from": "the Materials Project"}, {"formula": "YGa6", "space_group": "P4/nbm", "share_of_atoms": 0.117, "formation_energy_eV_per_atom": -0.345, "structure_is_from": "the Materials Project"}], "energy_above_that_mixture_meV_per_atom": 45}, "structure": {"cell": {"a": 4.194, "c": 12.553}, "sites": [["Y", "2g", 0, 0, 0.3279], ["Zr", "1a", 0, 0, 0], ["Ga", "1c", 0.5, 0.5, 0], ["Ga", "2e", 0, 0.5, 0.5], ["Ga", "2h", 0.5, 0.5, 0.332], ["Ga", "4i", 0, 0.5, 0.1598]], "relaxed_in": "r²SCAN", "before_relaxation": {"source": "a calculated one from the Alexandria database", "space_group": "P4/mmm", "cell": {"a": 4.234, "c": 12.694}, "sites": [["Y", "2g", 0, 0, 0.3272], ["Zr", "1a", 0, 0, 0], ["Ga", "1c", 0.5, 0.5, 0], ["Ga", "2e", 0, 0.5, 0.5], ["Ga", "2h", 0.5, 0.5, 0.334], ["Ga", "4i", 0, 0.5, 0.1596]]}}, "notes_on_the_results": {"notes": ["The relaxed crystal is itself among the listed phases, one from Alexandria.", "No moments survive from a start with parallel spins."]}, "run_times": {"relaxation_and_ground_state": ["The learned potential PET-MAD, first guess at the structure, which DFT may not use (12 atoms): 12 s on 4 vCPUs (AMD EPYC).", "r²SCAN single point, 4 runs (12 atoms): from 9 s (144 k-points, light settings) to 17 s (392 k-points) on 4 vCPUs (AMD EPYC), summing to 51 s.", "r²SCAN relaxation (12 atoms, 243 k-points, 4 steps): 8 s on 16 vCPUs (AMD EPYC).", "r²SCAN single point with band energies (12 atoms, 196 k-points, bands at 121 k-points): 10 s on 16 vCPUs (AMD EPYC).", "Together these used 9.0 vCPU-minutes."]}}